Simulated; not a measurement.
{"material": "amorphous SiO₂/largely crystalline HfO₂ with an oxide layer of 50% Nb and 50% Y", "family": "dipole layers between amorphous silica and largely crystalline hafnia", "design": {"dopant": "Nb", "codopant": "Y", "share": 50}, "added_cations_1e14_per_cm2": {"Nb": 3.63, "Y": 3.63}, "method": "Learned potentials made this structure. NEP89 quenched the two films, and PET-MAD relaxed them, and then, with every mass set to 25 u, melted the middle of the stack at 5000 K, held it at 3200 K for 4.5 ps, cooled it to 1400 K in 9 ps and then to 100 K, and relaxed it. r²SCAN at 500 eV (PAW, Γ point, dipole correction) then relaxed it for up to 12 steps, towards 0.12 eV/Å. Atoms tagged 0 stayed where the potentials put them, and those tagged 2 moved as one body. The undoped stacks' and crystalline oxides' values were calculated beforehand in the DFT code, with the same PAW files. A threshold shift is the vacuum step of a blank, which is the same stack with a layer of HfO₂, less this stack's.", "check_against_measurements": "This method missed its check: for six elements, differences between mean shifts were 0.32 V off, where 0.25 was allowed and predicting no change gives 0.44. That supports a large change's direction, and not its size. The other quantities are unchecked. No measured shift was compared for Nb. Measured with Y alone, in other stacks: −0.14 V for 0.1 nm of its oxide, and −0.22 V for 0.7 nm (Zheng et al., IEEE Transactions on Electron Devices, 2022).", "limits": "There is no silicon channel, gate metal or fixed charge, and the layer was put at the interface by hand. The potentials have no explicit long-range electrostatics. PET-MAD's energies favour large dipoles more than r²SCAN's do, so it probably exaggerates differences between layers. The slab's free faces can set its gap. The melt's height is fixed by an assumed volume for each oxide, which the added thickness mostly repeats.", "note": "This is one small glass. Its step scatters from glass to glass by 0.6 to 1.2 V, depending on the layer, so only the mean of many is a prediction. A state's shares are as the DFT code divides it among the atoms, and another division would give other shares.", "zero_of_the_shifts": "The blank only adds HfO₂ to HfO₂, which should shift nothing, yet its vacuum step lies 0.26 ± 0.05 V from that of the stack with no layer, for an unknown cause. So the zero of these shifts is unsure by about that much, and those from the blank were mostly more negative than the measured ones. This layer's mean shift is negative from the blank and positive from the stack with no layer, so the calculation doesn't show which way it moves a threshold.", "threshold_shift_of_all_cells_V": {"mean": -0.158, "standard_error": 0.061, "cells": 126, "mean_from_the_stack_with_no_layer": 0.104}, "r2SCAN": {"vacuum_step_hafnia_less_silica_eV": -1.498, "slab_gap_eV": 3.626, "highest_filled_state_shares": {"O": 0.95, "Si": 0.0, "Hf": 0.04, "Y": 0.0, "Nb": 0.01}, "lowest_empty_state_shares": {"O": 0.33, "Si": 0.01, "Hf": 0.01, "Y": 0.02, "Nb": 0.64}, "threshold_shift_V": 0.327, "largest_force_left_eV_per_angstrom": 0.119, "dopants": {"Nb": {"effective_coordination_number": 4.07, "oxygen_bond_angstrom": 1.874, "share_of_its_oxygens_on_Si": 0.25, "share_of_its_oxygens_on_Hf": 0.31}, "Y": {"effective_coordination_number": 5.49, "oxygen_bond_angstrom": 2.258, "share_of_its_oxygens_on_Si": 0.26, "share_of_its_oxygens_on_Hf": 0.57}}, "Si_O_Si_bridges": 42, "oxygens_on_one_Si": 12, "O_O_bonds": 0}, "structure_from_the_learned_potentials": {"cell_angstrom": [10.5, 10.5, 29.0], "elements": "O O O O O Si Si O O O O O O O Si O O Si O O O Si Si Si Si O O Si O O O Si O Si O O O O O O O Si O O O Si O Si O O Si Si O O Si O Si O O Si Si O O O Si O Si O O Si O Si Hf Hf Hf Hf Hf O O O O Hf O O Hf O Hf Hf Hf O O O O Hf O Hf O O O O O O O O O O O O O O O Hf Hf O Hf O Hf O O O Hf O Hf O O O O Hf O Hf O Hf Hf Hf O O O O O O O O O Hf Y O Nb Y Y O O O O O Nb O O O Nb O O O O Nb O O O Y", "tags": "111011110011111000011110100010110000011011011000010000010010110001100001212121212122212122111222111222212211211212212212111122111111212212212211111111111111111111111111", "positions_angstrom": [[4.598, 9.945, 17.207], [5.593, 6.818, 11.402], [2.017, 4.256, 9.734], [6.349, 4.383, 5.553], [6.995, 8.82, 9.275], [2.785, 6.1, 11.525], [1.28, 4.242, 13.265], [5.837, 5.769, 13.812], [3.03, 7.819, 5.905], [0.044, 4.913, 8.283], [0.221, 0.377, 9.722], [7.985, 3.486, 16.529], [5.604, 8.379, 13.662], [7.131, 4.626, 10.998], [5.154, 6.943, 12.962], [4.617, 9.996, 6.074], [5.6, 1.878, 5.559], [1.66, 4.864, 8.34], [2.139, 3.711, 7.308], [2.523, 7.206, 10.261], [7.762, 9.451, 11.897], [7.783, 3.203, 10.567], [2.484, 8.609, 9.283], [7.954, 4.515, 5.817], [6.779, 6.116, 10.559], [3.749, 8.804, 8.254], [10.024, 2.492, 7.239], [2.183, 3.877, 5.687], [9.184, 3.323, 9.723], [4.959, 3.397, 7.633], [2.775, 2.894, 16.455], [0.176, 1.012, 16.861], [3.728, 3.622, 5.257], [8.817, 10.15, 5.953], [9.662, 0.844, 5.222], [1.021, 2.878, 5.091], [1.15, 9.013, 8.252], [3.669, 4.672, 11.312], [6.434, 6.329, 8.982], [2.187, 6.271, 7.745], [0.157, 3.207, 12.891], [3.055, 3.315, 10.544], [5.723, 0.973, 8.032], [9.483, 8.69, 9.87], [2.551, 9.852, 10.347], [6.803, 7.678, 8.104], [1.872, 5.429, 5.278], [10.202, 9.527, 8.736], [5.679, 7.827, 6.935], [9.36, 0.798, 17.827], [5.149, 3.364, 6.005], [10.038, 2.383, 5.611], [9.385, 9.998, 7.455], [8.171, 4.303, 7.433], [5.798, 0.552, 6.45], [4.274, 2.499, 9.889], [9.48, 3.697, 8.181], [8.848, 3.365, 5.071], [0.957, 0.188, 12.319], [4.233, 8.568, 6.74], [8.023, 8.571, 10.556], [7.937, 2.252, 11.818], [7.244, 10.468, 6.07], [8.555, 5.945, 5.301], [9.135, 7.288, 6.02], [1.063, 10.28, 16.285], [5.42, 2.368, 8.775], [8.223, 7.359, 7.379], [0.26, 7.228, 6.198], [1.817, 6.752, 6.233], [8.934, 8.699, 5.219], [1.478, 0.508, 10.793], [0.884, 1.336, 23.493], [4.874, 4.765, 19.859], [3.478, 3.086, 22.408], [10.176, 8.33, 19.776], [8.726, 6.586, 22.385], [6.621, 1.525, 18.24], [2.362, 4.835, 22.112], [8.912, 6.548, 20.233], [7.607, 4.837, 22.1], [2.461, 3.144, 18.524], [4.849, 3.09, 23.881], [7.291, 10.081, 23.918], [6.143, 1.335, 23.504], [9.02, 10.143, 20.272], [3.479, 6.588, 22.405], [9.926, 4.112, 16.307], [8.724, 10.086, 22.384], [2.035, 3.084, 23.929], [9.082, 4.883, 18.192], [0.874, 4.973, 14.708], [0.745, 7.9, 13.723], [6.144, 4.836, 23.501], [10.093, 3.086, 23.86], [0.888, 4.834, 23.495], [3.654, 3.13, 20.301], [5.484, 3.516, 15.39], [3.134, 8.275, 18.456], [4.888, 1.342, 21.922], [4.889, 8.336, 21.921], [7.292, 6.586, 23.916], [2.034, 6.587, 23.921], [4.118, 6.594, 20.356], [7.608, 8.336, 22.097], [10.136, 1.34, 21.903], [6.164, 3.097, 20.14], [0.963, 4.487, 17.733], [10.136, 8.34, 21.905], [6.506, 5.059, 18.718], [3.699, 1.479, 18.434], [6.145, 8.334, 23.5], [7.767, 6.633, 18.27], [7.292, 3.087, 23.918], [0.887, 8.337, 23.492], [6.25, 7.867, 18.582], [3.477, 10.089, 22.404], [4.848, 10.089, 23.876], [6.761, 9.572, 15.589], [2.033, 10.087, 23.925], [2.663, 10.243, 18.308], [0.894, 6.683, 19.386], [5.187, 1.342, 19.801], [8.548, 7.61, 14.183], [10.094, 6.587, 23.859], [4.848, 6.588, 23.881], [0.955, 3.139, 19.969], [4.756, 8.439, 19.765], [0.964, 9.892, 19.475], [6.972, 4.893, 15.219], [3.529, 4.868, 18.381], [10.447, 4.927, 19.69], [8.725, 3.087, 22.385], [10.285, 1.232, 19.777], [2.36, 1.339, 22.11], [10.136, 4.835, 21.907], [8.925, 2.873, 20.035], [2.363, 8.34, 22.111], [4.886, 4.841, 21.922], [3.604, 10.162, 20.206], [10.092, 10.092, 23.858], [7.607, 1.336, 22.106], [0.164, 6.864, 16.346], [7.526, 3.258, 18.596], [1.797, 9.713, 14.254], [3.158, 8.317, 15.504], [7.655, 9.161, 13.913], [9.606, 1.429, 12.724], [2.298, 6.509, 17.412], [1.402, 5.497, 12.193], [3.529, 6.9, 12.752], [2.729, 3.56, 13.574], [6.818, 2.623, 9.442], [1.179, 1.467, 18.111], [4.667, 9.386, 15.438], [8.067, 7.009, 10.97], [8.921, 10.441, 14.194], [8.945, 5.041, 14.706], [3.667, 3.89, 15.238], [2.105, 2.03, 10.945], [7.229, 6.377, 16.409], [6.114, 10.058, 19.874], [10.427, 2.232, 15.838], [10.267, 6.676, 14.612], [3.455, 5.594, 15.767], [8.948, 8.322, 18.199], [3.816, 0.148, 14.458], [7.346, 9.974, 18.039]]}, "structure_after_r2SCAN": {"cell_angstrom": [10.5, 10.5, 29.0], "elements": "O O O O O Si Si O O O O O O O Si O O Si O O O Si Si Si Si O O Si O O O Si O Si O O O O O O O Si O O O Si O Si O O Si Si O O Si O Si O O Si Si O O O Si O Si O O Si O Si Hf Hf Hf Hf Hf O O O O Hf O O Hf O Hf Hf Hf O O O O Hf O Hf O O O O O O O O O O O O O O O Hf Hf O Hf O Hf O O O Hf O Hf O O O O Hf O Hf O Hf Hf Hf O O O O O O O O O Hf Y O Nb Y Y O O O O O Nb O O O Nb O O O O Nb O O O Y", "tags": "111011110011111000011110100010110000011011011000010000010010110001100001212121212122212122111222111222212211211212212212111122111111212212212211111111111111111111111111", "positions_angstrom": [[4.362, 9.767, 17.086], [5.538, 6.886, 11.269], [1.994, 4.223, 9.719], [6.349, 4.383, 5.553], [6.978, 8.828, 9.25], [2.7, 6.149, 11.377], [1.094, 4.281, 12.954], [5.532, 5.642, 13.527], [3.03, 7.819, 5.905], [0.044, 4.913, 8.283], [0.2, 0.404, 9.636], [7.748, 3.339, 16.099], [5.461, 8.323, 13.575], [7.101, 4.632, 10.994], [4.994, 6.956, 12.793], [4.617, 9.996, 6.074], [5.6, 1.878, 5.559], [1.66, 4.864, 8.34], [2.139, 3.711, 7.308], [2.463, 7.237, 10.146], [7.647, 9.467, 11.837], [7.788, 3.207, 10.582], [2.464, 8.654, 9.257], [7.954, 4.515, 5.817], [6.754, 6.117, 10.524], [3.749, 8.804, 8.254], [10.024, 2.492, 7.239], [2.183, 3.877, 5.687], [9.175, 3.335, 9.726], [4.959, 3.397, 7.633], [2.4, 2.89, 16.016], [-0.186, 0.914, 16.392], [3.728, 3.622, 5.257], [8.817, 10.15, 5.953], [9.662, 0.844, 5.222], [1.021, 2.878, 5.091], [1.15, 9.013, 8.252], [3.657, 4.769, 11.216], [6.45, 6.309, 8.942], [2.187, 6.271, 7.745], [-0.036, 3.308, 12.494], [3.067, 3.334, 10.538], [5.723, 0.973, 8.032], [9.473, 8.71, 9.883], [2.482, 9.865, 10.364], [6.803, 7.678, 8.104], [1.872, 5.429, 5.278], [10.202, 9.527, 8.736], [5.679, 7.827, 6.935], [8.998, 0.735, 17.347], [5.149, 3.364, 6.005], [10.038, 2.383, 5.611], [9.385, 9.998, 7.455], [8.171, 4.303, 7.433], [5.798, 0.552, 6.45], [4.323, 2.549, 9.922], [9.48, 3.697, 8.181], [8.848, 3.365, 5.071], [0.823, 0.284, 12.249], [4.233, 8.568, 6.74], [7.996, 8.578, 10.526], [7.899, 2.281, 11.867], [7.244, 10.468, 6.07], [8.555, 5.945, 5.301], [9.135, 7.288, 6.02], [0.813, 10.199, 15.951], [5.44, 2.376, 8.78], [8.223, 7.359, 7.379], [0.26, 7.228, 6.198], [1.817, 6.752, 6.233], [8.934, 8.699, 5.219], [1.407, 0.564, 10.735], [0.469, 1.296, 23.026], [4.507, 4.726, 19.405], [3.063, 3.046, 21.941], [9.837, 8.265, 19.327], [8.312, 6.546, 21.918], [6.245, 1.461, 17.824], [1.947, 4.795, 21.645], [8.536, 6.498, 19.779], [7.192, 4.797, 21.633], [2.092, 3.088, 18.094], [4.434, 3.05, 23.414], [6.876, 10.04, 23.451], [5.728, 1.294, 23.037], [8.606, 10.101, 19.782], [3.064, 6.548, 21.938], [9.657, 4.017, 15.913], [8.31, 10.046, 21.917], [1.62, 3.044, 23.462], [8.732, 4.832, 17.736], [0.653, 4.939, 14.416], [0.5, 7.856, 13.354], [5.729, 4.796, 23.034], [9.678, 3.046, 23.393], [0.473, 4.794, 23.028], [3.268, 3.079, 19.842], [5.233, 3.421, 15.164], [2.658, 8.23, 18.051], [4.473, 1.302, 21.455], [4.474, 8.296, 21.454], [6.877, 6.546, 23.448], [1.619, 6.546, 23.454], [3.729, 6.559, 19.871], [7.193, 8.295, 21.63], [9.721, 1.299, 21.436], [5.768, 3.043, 19.69], [0.616, 4.454, 17.34], [9.721, 8.3, 21.438], [6.158, 5.009, 18.3], [3.29, 1.414, 17.949], [5.73, 8.294, 23.032], [7.426, 6.575, 17.847], [6.877, 3.047, 23.45], [0.472, 8.297, 23.025], [5.955, 7.815, 18.246], [3.062, 10.049, 21.937], [4.433, 10.049, 23.409], [6.548, 9.606, 15.445], [1.618, 10.047, 23.458], [2.242, 10.182, 17.869], [0.53, 6.62, 18.996], [4.785, 1.283, 19.34], [8.281, 7.54, 13.992], [9.68, 6.547, 23.392], [4.433, 6.548, 23.414], [0.569, 3.08, 19.551], [4.364, 8.422, 19.283], [0.564, 9.893, 19.054], [6.725, 4.766, 14.841], [3.198, 4.779, 17.914], [10.066, 4.874, 19.264], [8.31, 3.047, 21.918], [9.899, 1.204, 19.321], [1.945, 1.298, 21.643], [9.721, 4.794, 21.44], [8.532, 2.839, 19.576], [1.948, 8.3, 21.644], [4.471, 4.801, 21.455], [3.196, 10.133, 19.76], [9.677, 10.052, 23.391], [7.192, 1.296, 21.639], [-0.075, 6.895, 15.985], [7.135, 3.199, 18.153], [1.666, 9.568, 13.969], [2.972, 8.239, 15.268], [7.503, 9.162, 13.805], [9.53, 1.509, 12.907], [1.99, 6.442, 16.998], [1.286, 5.572, 11.963], [3.38, 7.021, 12.583], [2.531, 3.55, 13.205], [6.842, 2.596, 9.452], [0.75, 1.486, 17.64], [4.489, 9.319, 15.27], [8.038, 7.016, 10.95], [8.869, 10.293, 14.201], [8.72, 4.989, 14.374], [3.442, 3.855, 14.894], [2.126, 2.024, 10.875], [6.842, 6.264, 16.007], [5.721, 10.027, 19.55], [10.11, 2.094, 15.281], [10.024, 6.651, 14.269], [3.216, 5.56, 15.373], [8.644, 8.236, 17.745], [3.646, 0.096, 14.319], [7.054, 9.918, 17.79]]}, "run_times": ["melt and quench of 2 cells with the learned potential PET-MAD, 64 runs (168 atoms): 2,430 to 6,181 s each on 4 vCPUs (AMD EPYC, Intel Xeon).", "r²SCAN relaxation, 128 runs (168 atoms): 105 to 1,023 s each on 16 vCPUs (AMD EPYC, Intel Xeon).", "HSE06 single point, 4 runs (168 atoms): 433 to 1,474 s each on 16 vCPUs (AMD EPYC, Intel Xeon)."]}